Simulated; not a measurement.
{"formula": "HfPdGa2", "space_group": "Pnma", "property": "optical response and colour of a metal", "method": {"name": "r²SCAN", "program": "dft", "known_error": "In our tests on 21 metals, its reflectance near 633 nm missed the measured one by 4 percentage points in the median, but by 19 to 28 in copper, TiN and AuAl₂, and in an earlier test by 38 in VN."}, "notes": ["The spectrum is that of independent particles, without local fields or spin–orbit coupling. The free electrons' damping isn't calculated, but taken as 0.1 eV. The transitions between bands are smeared by 0.1 eV, and their lifetimes, which would smooth peaks and dips, are left out.", "A reflectance is a flat surface's at normal incidence, and the colour is that of its mirror reflection in daylight. They and ε are means over polarisations. The film is free-standing and has that mean ε, and the sunlight is AM1.5G. The sphere is far smaller than the wavelength, and a value for a range is a mean over photon energy.", "The lowest plasmon is taken as the first energy at which ε₁ rises through zero with an ε₂ under 2, or under 5 if that zero is sharp. The strongest peak of energy loss can lie far higher. Over 8 eV ε₁ often grazes zero, so the plasmon can be many eV wide, and another zero could have counted. Its energy hasn't been tested against measurement."], "values": {"unscreened_plasma_energy_of_free_electrons_eV": 1.56, "least_unscreened_plasma_energy_over_polarisations_eV": 1.28, "polarisation_of_plasmon_and_onset": "along b", "lowest_plasmon_eV": 15.25, "interband_onset_eV": null, "reflectance_percent": {"450 nm": 53, "550 nm": 58, "633 nm": 54, "650 nm": 54}, "permittivity_at_633_nm": {"ε1": 12, "ε2": 28}, "interband_ε2": {"0.5 eV": 48, "0.75 eV": 36, "1 eV": 27, "1.25 eV": 32, "1.5 eV": 26, "2 eV": 28, "3 eV": 17, "5 eV": 11}, "colour_CIELAB": {"L*": 80, "a*": -3, "b*": 3, "C*": 4}, "sunlight_absorbed_by_an_opaque_piece_percent": 45, "daylight_through_a_10_nm_film_percent": 15, "width_of_hyperbolic_range_eV": 0.0, "absorption_of_a_small_sphere_in_water_um2_per_um3": {"400 to 700 nm": 11, "700 to 1350 nm": 3.6}, "mean_interband_ε2_from_800_to_2500_nm": 33}, "structure": {"cell": {"a": 6.555, "b": 4.067, "c": 9.831}, "sites": [["Hf", "4c", 0.2469, 0.25, 0.1803], ["Pd", "4c", 0.4318, 0.25, 0.9052], ["Ga", "4c", 0.0528, 0.25, 0.8377], ["Ga", "4c", 0.2837, 0.25, 0.4693]], "relaxed_in": "r²SCAN", "starting_structure": "a calculated one from the Alexandria database"}, "ground_state": {"method": "r²SCAN", "program": "dft", "energy_above_hull_meV_per_atom": 0, "magnetic_order": "none"}, "notes_on_the_results": {"notes": ["The free electrons' plasma energy is 1.56 eV (1.4 along a, 1.9 along b and 1.3 along c). The plasmon is given for light polarised along b, where the crystal conducts best. That polarisation's ε₁ first rises through zero at 0.22 eV, but with an ε₂ of 95 that is too damped to count as a plasmon. The lowest zero that is sharp, or has little loss, is the plasmon at 15.25 eV.", "For light polarised along b, the ε₂ of the transitions between bands is already over 1 at 0.3 eV, the lowest energy that is looked at, so no onset is given. A clear window, in which it stays under 1 just above the plasmon, is looked for only where the plasmon lies under 5 eV.", "At 633 nm, depending on the polarisation, it reflects 52% along a, 54% along b and 57% along c, a contrast of 5 points.", "The absorption of a small sphere of it in water has no strong, clear peak between 0.5 and 5 eV, but rises to 50 μm² per μm³ by 5 eV. The sphere's plasmon needs ε₁ near −3.5 and a small ε₂.", "From 2.26 eV to 3.67 eV, ε₁ is negative for one polarisation and positive for another, and that is the widest of several such stretches. But to count as hyperbolic it has to be larger in size than ε₂ in both, and no such range is 0.05 eV wide. Within that stretch it comes nearest at 3.36 eV, where ε is −2.5 + 15i along a, 3.5 + 17i along b and −2.3 + 16i along c."]}, "run_times": {"this_property": ["r²SCAN single point with independent-particle optics (16 atoms, 240 k-points, 120-point k-mesh for the optics, 260 bands, k·p interpolation between the k-points): 6.3 min on 4 vCPUs (Intel Xeon)."]}}